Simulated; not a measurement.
{"formula": "PdO2", "space_group": "P6_3mc", "property": "lattice thermal conductivity", "of": {"temperature_K": 300}, "method": {"name": "the phonons' Boltzmann equation with three-phonon, four-phonon and isotope scattering, and wave-like tunnelling between branches, on forces from r²SCAN+rVV10", "program": "The DFT code, phono3py 4.13 and FourPhonon 1.3, with our own scripts for the force constants", "known_error": "In our test of r²SCAN+rVV10 near 300 K on 14 crystals of layers or chains, and none of molecules, it was typically a factor of 1.4 from the measured value, and mostly too high."}, "notes": ["The conductivity is a mean over directions, for the perfect lattice as it is at 0 K, whether or not that survives to this temperature.", "The force constants were fitted to the forces in 124 randomly displaced supercells, with Born charges found by perturbation theory with r²SCAN.", "Across weak bonds the value is the least sure: in three layered crystals, other random supercells moved it by 11 to 24%, and the ratio of the best direction to the worst by up to 37%.", "The strongest bonds set the cubic forces' share, which says little of a loosely held atom.", "The carriers' medians are weighted by the heat that each mode carries, and that of the free path needn't be the product of the other two. These medians follow whichever modes still carry the heat, so more scattering can raise them.", "The carriers' speed along a direction is only its part that way, and the figures that name no direction are of the mean.", "Branches are counted from the lowest at each wavevector.", "The phonons' mesh has 2,023 wavevectors, and a listed mode's share of the heat is that of all its equivalent wavevectors together. The modes nearest Γ also stand for the longer waves that the mesh misses, so their shares, and those of the lowest frequencies, depend on the mesh.", "The grains' walls are taken to scatter every phonon. The values by axis within one grain include tunnelling.", "An element's sites are numbered in the order in which the structure lists them.", "Wavevectors q are in the reciprocal axes of the conventional cell.", "The remaining notes are on the crystal's structure and ground state.", "In our tests on compounds of Rh, Ir, Pd, Pt or Au with oxygen or a halogen, the gap in r²SCAN+rVV10 was typically 30 to 50% narrower than HSE06's, which may itself be too wide."], "caution": "The crystal's structure or ground state is in some doubt; see the notes after the results.", "values": {"conductivity_W_per_m_K": 200, "conductivity_by_axis_W_per_m_K": {"a": 300, "b": 300, "c": 5.2}, "isotopically_pure_conductivity_W_per_m_K": 250, "conductivity_in_100_nm_grains_W_per_m_K": 69, "conductivity_by_axis_within_one_100_nm_grain_W_per_m_K": {"a": 100, "b": 100, "c": 2.4}, "frequency_below_which_heat_is_carried_in_100_nm_grains_cm-1": {"50%": 156, "90%": 295}, "percent_of_heat_by_the_lowest_three_branches_in_100_nm_grains": 46, "lattice_thermal_diffusivity_mm2_per_s": 77, "isochoric_heat_capacity_MJ_per_m3_K": 2.59, "heat_carriers": {"median_free_path_nm": 220, "median_speed_km_per_s": 4.5, "median_lifetime_ps": 31, "percent_of_heat_capacity_that_carries_half_the_heat": 8.4}, "heat_carriers_along_the_best_direction": {"median_speed_km_per_s": 3.6, "median_lifetime_ps": 31, "percent_of_heat_capacity_that_carries_half_the_heat": 4.9}, "heat_carriers_along_the_worst_direction": {"median_speed_km_per_s": 1.0, "median_lifetime_ps": 41, "percent_of_heat_capacity_that_carries_half_the_heat": 0.65}, "frequency_below_which_heat_is_carried_cm-1": {"50%": 136, "90%": 237}, "percent_of_heat_by_frequency_cm-1": {"0 to 50": 5, "50 to 100": 25, "100 to 150": 29, "150 to 200": 22, "200 to 250": 9, "250 to 300": 4, "over 300": 4}, "percent_of_heat_by_branch": {"1": 15, "2": 15, "3": 20, "4": 16, "5": 16, "6": 14, "7 to 18": 3}, "modes_that_carry_the_most_heat": [{"branch": 3, "at": "q = (1/17, 0, 1/7)", "equivalent_wavevectors": 12, "frequency_cm-1": 53, "speed_km_per_s": 6.8, "lifetime_ps": 110, "percent_of_heat": 1.5}, {"branch": 2, "at": "q = (1/17, 0, 0)", "equivalent_wavevectors": 6, "frequency_cm-1": 30, "speed_km_per_s": 4.1, "lifetime_ps": 370, "percent_of_heat": 1.1}, {"branch": 2, "at": "q = (1/17, 0, 1/7)", "equivalent_wavevectors": 12, "frequency_cm-1": 32, "speed_km_per_s": 3.9, "lifetime_ps": 170, "percent_of_heat": 0.9}, {"branch": 5, "at": "q = (1/17, 1/17, 1/7)", "equivalent_wavevectors": 12, "frequency_cm-1": 91, "speed_km_per_s": 6.8, "lifetime_ps": 73, "percent_of_heat": 0.9}, {"branch": 4, "at": "q = (1/17, 0, 2/7)", "equivalent_wavevectors": 12, "frequency_cm-1": 57, "speed_km_per_s": 6.2, "lifetime_ps": 77, "percent_of_heat": 0.8}, {"branch": 3, "at": "q = (1/17, 0, 0)", "equivalent_wavevectors": 6, "frequency_cm-1": 52, "speed_km_per_s": 7.0, "lifetime_ps": 91, "percent_of_heat": 0.8}, {"branch": 5, "at": "q = (1/17, 1/17, 2/7)", "equivalent_wavevectors": 12, "frequency_cm-1": 93, "speed_km_per_s": 6.7, "lifetime_ps": 59, "percent_of_heat": 0.7}, {"branch": 3, "at": "q = (2/17, 1/17, 1/7)", "equivalent_wavevectors": 24, "frequency_cm-1": 85, "speed_km_per_s": 4.6, "lifetime_ps": 66, "percent_of_heat": 0.7}], "heat_capacity_weighted_anharmonic_linewidth_percent_of_frequency": 0.19, "cubic_forces_at_classical_thermal_displacements_percent_of_harmonic": 12, "four_phonon_percent_of_heat_carrying_phonons_scattering": 7, "tunnelling_percent_of_conductivity": 0}, "structure": {"cell": {"a": 3.049, "c": 8.374}, "sites": [["Pd", "2b", "1/3", "2/3", 0], ["O", "2a", 0, 0, 0.1157], ["O", "2b", "1/3", "2/3", 0.3844]], "relaxed_in": "r²SCAN+rVV10", "starting_structure": "a calculated one from the Alexandria database"}, "ground_state": {"method": "r²SCAN+rVV10", "program": "dft", "energy_above_hull_meV_per_atom": 32, "magnetic_order": "none"}, "notes_on_the_results": {"notes": ["The conductivity would be 18% higher without four-phonon scattering, and 30% lower in the relaxation-time approximation.", "Our own correction for the longest sound waves, which phono3py's mesh samples poorly, gives 2% of the conductivity.", "By the fitted force constants, the lowest optical mode at Γ is 45 cm⁻¹, moving the atoms mostly perpendicular to c, with 78% of its kinetic energy on Pd and 22% on O (11% on O1 and 11% on O2); and the lowest mode of the waves that double the cell, at A, is 33 cm⁻¹, moving the atoms mostly perpendicular to c, with 78% of its kinetic energy on Pd and 22% on O (11% on O1 and 11% on O2). Under 40 cm⁻¹ the fit can be off by tens of cm⁻¹, and can hide a weak instability. A mode can be low because its atoms are heavy, so these shares needn't show which atom is held most loosely.", "A separate calculation of its harmonic spectrum, by frozen waves, found no imaginary mode at its own wavevectors.", "The remaining notes are on the crystal's structure and ground state.", "The crystal lies 32 meV per atom above another structure of this formula, one built by analogy with a form of PtO₂, in space group Pnnm."]}, "run_times": {"this_property": ["Drawing of randomly displaced supercells: 1 s on 4 vCPUs (Intel Xeon).", "r²SCAN+rVV10 single point, 92 runs: from 9 s (24 atoms, 18 k-points) to 24 s (24 atoms, 24 k-points) on 4 vCPUs (Intel Xeon), summing to 24 min.", "r²SCAN+rVV10 single point, 36 runs: from 8 s (30 atoms, 24 k-points) to 22 s (30 atoms, 45 k-points) on 16 vCPUs (Intel Xeon), summing to 7.1 min.", "r²SCAN DFPT permittivity and Born charges with their ground state (6 atoms, 324 k-points, further k-points of its own for the field's response): 20 s on 4 vCPUs (Intel Xeon).", "phono3py and FourPhonon, phonon Boltzmann transport with three-phonon scattering and randomly sampled four-phonon processes, after a fit of force constants to given forces (6 atoms, 2,023 three-phonon q-points): 3.1 min on 16 vCPUs (Intel Xeon).", "Together these used 4.4 vCPU-hours."]}}